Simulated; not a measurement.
{"film": "hydrogenated amorphous silicon carbonitride (SiCN:H) with 21% H", "guest": "Ba", "charge": "0", "method": "Plane-wave PAW DFT in our DFT code, at Γ, in fixed periodic cells with one added atom of the guest. Many starts were proposed by a learned potential, and r²SCAN found every structure here, with a cutoff of 330 eV, coarse grids and a held total spin. Energies are single points at those structures, with a free spin and the program's search for lower electronic states, in r²SCAN, r²SCAN+rVV10 and PBEsol at 570 eV, and in HSE06 and DD-PBE0 at 510 eV. (The cutoffs are smooth, and the program's warnings quote their upper ends, 10% higher.) Another method may prefer another site, spin or path than r²SCAN's. DD-PBE0 is PBE0 with 1/ε∞ of exact exchange, here 0.23. A full shell with a wide gap was tested for a magnetic state only in r²SCAN. There is no spin–orbit coupling, and no thermal or zero-point term. A cell's highest filled and lowest empty Kohn–Sham levels are given where they lie at the guest, shifted for its images, which can put them outside the gap.", "cells": "The film is modelled by 5 periodic cells, with no surface, which were chosen from 12 for a low energy and a wide gap. Each was built from chosen groups, with no dangling bond, by Wooten, Winer and Weaire's bond switching on our own rough springs, at a chosen 2.35 g/cm³, so its chemistry is assumed, and a deposited film has more defects. The learned potential PET-MAD-S 1.6 then relaxed each, with or without a brief anneal, and kept whichever of 60 or more local disturbances lowered it, and r²SCAN+rVV10 relaxed it to zero stress. This record uses 2 of them. Once relaxed, the first has one twofold N.", "check_against_measurements": "This film and charge haven't been checked. In the method's main check, which it missed, singly charged ions' barriers in SiO₂ and As₂Se₃ were about a quarter too low. Six looser comparisons were from 56% too low to 31% too high, and four disputed or doubtful measurements were missed by factors of 2 to 9.", "known_errors": "Cells' barriers scatter by a median 21% of their mean. A missed chain leaves a barrier too high, and a missed site too low. Searched twice as hard from another seed, 11 barriers under 2.8 eV moved by a mean of 7% (37% at worst). Higher ones are usually too high: 11 moved by a mean of 12% (39% at worst), mostly downwards. The RPA, at r²SCAN's structures, differed from 113 full shells' barriers by a mean of 4%, and VASP's r²SCAN from 14 barriers by 1%. In cells four times as large, 9 barriers at charge +1 moved by a mean of 1.4%, and 3 other saddles weren't found again. Real films have rarer and deeper traps, and other defects, than a few small cells do.", "film_alone": {"atoms_in_a_cell": {"Si": 46, "N": 32, "C": 26, "H": 28}, "density_g_per_cm3": 2.51, "r²SCAN_permittivity_at_Γ_as_a_median_of_three_cells": {"static": 7.48, "optical": 4.29}, "gap_at_Γ_eV": {"r²SCAN": 3.16, "r²SCAN+rVV10": 3.14, "PBEsol": 2.68, "HSE06": 3.91, "DD-PBE0": 4.5}, "flaws_summed_over_these_cells": {"N with 2 bonds": 1, "C with 5 bonds": 1, "Si with 5 bonds": 1, "N with 4 bonds": 1}}, "definitions": "A cell's barrier is the highest top on the lowest chain of hops found that takes the guest from its lowest site to a site at least 10 Å away, and counts from the lowest site. The search, in r²SCAN, pulled the guest from the low sites in many directions, ran elastic bands between some of them, converged the saddles that mattered, and relaxed to both sides of each. The other methods were run only at the first site and r²SCAN's one or two highest tops, so they can miss their own highest. It's that atom's own barrier, with no field and no other defect. The charge is the whole cell's, and the barrier has no correction for its images. The film's strain energy is that of its atoms as they stand, with the guest taken away, over the untouched film. Its lasting change compares the last site with the first, each emptied and relaxed. Two of the film's atoms count as bonded up to 0.33 Å over their covalent radii's sum, unless both are Si, Ge, B or P and they share two or more N, O or C neighbours. A bond is listed as broken or made only if their distance also changes by over 0.5 Å, and a metal's contacts with metals, Si or Ge aren't listed.", "this_charge's_mean_energy_over_the_stablest_at_mid-gap_eV": {"r²SCAN": 0.0, "HSE06": 0.0}, "methods_spread_percent_of_r²SCAN's": 10, "methods_agree_on_the_cells'_order": true, "rates": {"about": "log₁₀ of the rate a second of such a move, from each method's mean barrier, with an assumed prefactor of 10¹³ a second, no field, and the film and the charge unchanged. An error of 0.2 eV is 1.5 powers of ten at 400 °C.", "100 °C": {"r²SCAN": -34.0, "r²SCAN+rVV10": -34.5, "PBEsol": -29.9, "HSE06": -33.1, "DD-PBE0": -33.1, "r²SCAN's_slowest_and_fastest_cells": [-40.2, -27.8]}, "400 °C": {"r²SCAN": -13.1, "r²SCAN+rVV10": -13.4, "PBEsol": -10.8, "HSE06": -12.5, "DD-PBE0": -12.5, "r²SCAN's_slowest_and_fastest_cells": [-16.5, -9.6]}}, "by_cell": {"cell 1": {"search": "6 paths that a learned potential proposed, 291 pulls (49 of them drawing together atoms of the film that had lost a bond) and 12 bands met 83 sites and 37 converged saddles, in 11,975 force calls, of which the last 7,367 gained little or nothing.", "r²SCAN": {"lowest_site": {"film's_bonds_changed": {"broken": {"Si–C": 3, "Si–N": 1}, "made": {"Si–N": 2, "Si–C": 1, "Si–Si": 1}}, "neighbours_Å": "N 2.72, N 2.79, C 2.87, N 2.89, C 2.89, H 2.94, N 2.94, C 3.44", "cell's_moment_μB": 0, "film's_strain_energy_eV": 2.65, "atoms_within_3.6_Å_of_the_guest_xyz": "N -1.43 -2.28 0.36; N -1.36 2.44 -0.03; C -0.90 -1.57 -2.23; N 2.31 -0.14 1.72; C 2.33 -1.38 -1.00; H -0.15 1.86 -2.28; N 1.51 2.50 -0.40; H -2.37 -1.89 0.20; H -1.87 -1.03 -2.23; Si -0.05 2.86 -1.18; Si -0.91 -2.43 1.98; H -3.20 0.42 0.47; Si 3.31 -0.28 0.25; H -1.29 -0.13 3.12; C 0.98 -2.73 1.84; Si -1.05 -3.06 -1.21; N 0.21 2.74 2.24; Si 1.80 -3.06 -0.10"}, "highest_top": {"distance_from_the_lowest_site_Å": 8.5, "film's_bonds_changed_since_then": {"broken": {"Si–N": 1}, "made": {"Si–N": 1}}, "neighbours_Å": "H 2.25, H 2.28, H 2.43, N 2.49, H 2.57, H 2.82", "guest's_Bader_charge_e": 1.56, "cell's_moment_μB": 0, "film's_strain_energy_eV": 3.76, "atoms_within_3.6_Å_of_the_guest_xyz": "H -0.37 -0.69 -2.11; H -1.64 0.12 1.58; H 1.03 0.53 -2.14; N 2.01 0.54 1.37; H -1.47 -2.10 -0.10; H 1.88 -0.40 1.77; C 0.31 -0.07 -2.69; H -2.28 0.62 -1.54; H 1.51 -1.98 -1.81; Si -1.17 -0.09 2.97; H 0.57 -3.37 -0.17; C -2.47 -2.52 -0.17; Si 3.54 0.42 0.35"}, "hops": [{"top_eV": 1.16, "neighbours_at_the_top_Å": "N 2.75, N 2.81, C 2.84, C 2.87, H 2.89, N 2.93, N 2.97, C 3.45", "next_site_eV": 0.03, "neighbours_there_Å": "N 2.75, N 2.79, C 2.88, N 2.89, C 2.90, H 2.91, N 2.96, C 3.43", "guest_moves_Å": 0.0, "film's_largest_move_Å": 0.6, "lesser_sites_passed": 1}, {"top_eV": 2.05, "neighbours_at_the_top_Å": "C 2.46, N 2.57, N 2.63, H 2.78, H 2.90, N 2.92, H 2.98", "next_site_eV": 0.44, "neighbours_there_Å": "H 2.69, N 2.70, N 2.75, N 2.83, N 2.88, H 2.90, C 2.93, H 2.93, C 3.28", "guest_moves_Å": 5.0, "film's_largest_move_Å": 1.4, "lesser_sites_passed": 3}, {"top_eV": 1.57, "neighbours_at_the_top_Å": "H 2.21, H 2.27, N 2.59, N 2.60, N 2.95, N 2.95", "next_site_eV": 0.67, "neighbours_there_Å": "H 2.33, H 2.35, H 2.50, H 2.60, N 2.65, H 2.72, N 2.78, N 3.14", "guest_moves_Å": 3.4, "film's_largest_move_Å": 1.7, "lesser_sites_passed": 2}, {"top_eV": 1.61, "neighbours_at_the_top_Å": "H 2.29, H 2.30, H 2.31, H 2.45, H 2.47, H 2.73, N 2.83", "next_site_eV": 1.3, "neighbours_there_Å": "H 2.35, H 2.37, H 2.45, H 2.48, H 2.52, H 2.65, N 2.88", "guest_moves_Å": 0.3, "film's_largest_move_Å": 2.2, "lesser_sites_passed": 1}, {"top_eV": 3.02, "neighbours_at_the_top_Å": "H 2.25, H 2.28, H 2.43, N 2.49, H 2.57, H 2.82", "next_site_eV": 0.39, "neighbours_there_Å": "H 2.56, H 2.67, H 2.69, N 2.79, N 2.85, H 2.88, H 2.98, N 3.08, N 3.42", "guest_moves_Å": 3.6, "film's_largest_move_Å": 1.0}, {"top_eV": 1.5, "neighbours_at_the_top_Å": "H 2.34, H 2.46, N 2.59, N 3.09, N 3.26", "next_site_eV": 1.33, "neighbours_there_Å": "H 2.36, H 2.49, H 2.65, N 2.74, N 2.76, N 2.77", "guest_moves_Å": 2.7, "film's_largest_move_Å": 0.5}], "film's_bonds_changed_at_the_end": {"broken": {"Si–N": 1}}, "lasting_change_in_the_film_eV": 0.0}}, "cell 2": {"search": "4 paths that a learned potential proposed, 1207 pulls (104 of them drawing together atoms of the film that had lost a bond) and 29 bands met 194 sites and 59 converged saddles, in 40,259 force calls, of which the last 14,191 gained little or nothing.", "r²SCAN": {"lowest_site": {"film's_bonds_changed": {"broken": {"Si–N": 1, "Si–C": 2, "C–H": 1}, "made": {"Si–H": 1, "Si–C": 1}}, "neighbours_Å": "H 2.61, H 2.64, N 2.77, N 2.96, H 3.04, N 3.11, N 3.35", "guest's_Bader_charge_e": 1.61, "cell's_moment_μB": 0, "film's_strain_energy_eV": 2.06, "atoms_within_3.6_Å_of_the_guest_xyz": "H 0.02 2.40 1.01; H 0.97 -2.08 -1.31; N -2.52 -0.90 0.70; N -1.36 0.56 -2.56; H -0.90 1.18 2.66; N -0.44 -1.62 2.61; H -0.77 0.01 -3.20; N -2.55 2.16 0.22; H 3.44 0.38 -0.37; Si -3.43 0.62 0.30; H 1.19 0.34 -3.31; Si 1.54 -3.16 -0.41; Si -2.23 -1.37 2.42"}, "highest_top": {"distance_from_the_lowest_site_Å": 8.8, "film's_bonds_changed_since_then": "none", "neighbours_Å": "H 2.05, N 2.64, H 2.65, N 2.65, H 2.69, Si 2.70, C 3.22, Si 3.31", "guest's_Bader_charge_e": 1.45, "cell's_moment_μB": 0, "highest_filled_level": {"over_the_film's_valence_edge_eV": 0.42, "share_on_the_guest": 0.02}, "film's_strain_energy_eV": 4.22, "atoms_within_3.6_Å_of_the_guest_xyz": "H 0.75 1.60 1.04; N 1.39 -2.10 -0.78; H -0.14 1.54 -2.15; N -1.80 -1.68 -1.00; C 0.46 2.57 0.65; H -0.43 -2.48 0.97; Si -0.36 -2.63 -0.50; N 2.75 0.88 0.45; H -1.82 -1.60 1.86; H 2.54 0.90 1.46; Si -1.30 2.83 -0.23; C -2.62 1.81 0.47; C -2.62 -0.86 1.73; Si -2.38 1.01 2.06; C -0.88 2.35 -2.17; N -0.86 1.25 2.98; Si 2.29 2.51 -0.08; H 0.36 -2.28 -2.57; Si -3.31 -1.27 -0.08; H 1.33 2.49 -2.18"}, "hops": [{"top_eV": 0.37, "neighbours_at_the_top_Å": "H 2.73, H 2.74, H 2.78, N 2.89, H 3.05, C 3.12", "next_site_eV": 0.12, "neighbours_there_Å": "H 2.58, C 2.89, N 2.94, N 2.98, N 3.11, Si 3.13, Si 3.21, C 3.32", "guest_moves_Å": 2.4, "film's_largest_move_Å": 1.6, "lesser_sites_passed": 1}, {"top_eV": 2.0, "neighbours_at_the_top_Å": "H 2.45, N 2.49, H 2.52, H 2.64, C 3.23", "next_site_eV": 1.6, "neighbours_there_Å": "H 2.50, N 2.53, H 2.70, H 2.80, H 2.85, N 2.94, H 3.03, N 3.04, Si 3.07, C 3.41", "guest_moves_Å": 3.5, "film's_largest_move_Å": 1.0}, {"top_eV": 3.85, "neighbours_at_the_top_Å": "H 2.29, H 2.46, N 2.48, N 2.75, N 3.02, H 3.02, Si 3.35", "next_site_eV": 0.52, "neighbours_there_Å": "H 2.40, H 2.56, H 2.60, H 2.60, H 2.63, H 2.73, N 2.77, N 2.98, C 3.17, Si 3.28", "guest_moves_Å": 4.6, "film's_largest_move_Å": 1.0, "lesser_sites_passed": 3}, {"top_eV": 3.94, "neighbours_at_the_top_Å": "H 2.05, N 2.64, H 2.65, N 2.65, H 2.69, Si 2.70, C 3.22, Si 3.31", "next_site_eV": 1.6, "neighbours_there_Å": "H 2.44, H 2.49, N 2.74, C 2.77, N 2.78, C 2.89, N 2.92, C 3.11", "guest_moves_Å": 4.0, "film's_largest_move_Å": 1.6}, {"top_eV": 2.22, "neighbours_at_the_top_Å": "H 2.49, H 2.49, N 2.70, N 2.71, C 2.78, C 2.87, N 2.92, C 3.13", "next_site_eV": 1.96, "neighbours_there_Å": "H 2.51, H 2.51, N 2.68, N 2.68, C 2.80, C 2.85, N 2.94, Si 3.13, C 3.15", "guest_moves_Å": 0.1, "film's_largest_move_Å": 1.2}, {"top_eV": 3.02, "neighbours_at_the_top_Å": "H 2.49, H 2.59, N 2.70, N 2.71, H 2.73, C 2.86, N 3.09, C 3.10", "next_site_eV": 2.76, "neighbours_there_Å": "H 2.36, H 2.63, C 2.77, C 2.91, N 2.92, C 2.98, Si 3.05, N 3.06, Si 3.14, N 3.25", "guest_moves_Å": 1.5, "film's_largest_move_Å": 1.4, "lesser_sites_passed": 1}], "film's_bonds_changed_at_the_end": {"broken": {"Si–N": 2}, "made": {"Si–C": 1, "Si–N": 1}}, "lasting_change_in_the_film_eV": 1.61}}}, "doubts": ["Some of these results are doubtful; see the notes after them."], "notes_on_the_results": {"doubts": ["At the lowest site in cell 1, the guest binds to or undoes a flaw of the cell's own (C with 5 bonds), which may hold some of the charge, and may be rarer in a real film.", "At the lowest site in cell 2, the guest binds to or undoes a flaw of the cell's own (N with 4 bonds), which may hold some of the charge, and may be rarer in a real film.", "In cell 2 the guest leaves the film damaged, so a lower way probably exists, which may be a collective one."]}, "run_times": ["further relaxations at one charge, in r²SCAN at the searches' cutoff, in our DFT code, 2 runs (133 atoms): 50 to 65 s each on one H100.", "a stretch of the search for hops, in r²SCAN at the searches' cutoff, in our DFT code, 5 runs (133 atoms): 293 to 2,414 s each on one H100.", "searches for saddles and their ends with a learned potential, and not DFT, 4 runs (133 atoms): 100 to 249 s each on one shared H100.", "saddles from proposed paths, in r²SCAN at the searches' cutoff, in our DFT code, 2 runs (133 atoms): 86 to 178 s each on one H100.", "bands that could complete a lower chain, in r²SCAN at the searches' cutoff, in our DFT code (133 atoms): 39 s on one H100.", "single points in r²SCAN, with the search for lower states, in our DFT code, 8 runs (132 to 133 atoms): 128 to 771 s each on 8 vCPUs (AMD EPYC 9755).", "single points in r²SCAN, then r²SCAN+rVV10, then PBEsol, with the search for lower states, in our DFT code, 5 runs (133 atoms): 70 to 125 s each on 8 vCPUs (AMD EPYC 9755).", "single points in HSE06, then DD-PBE0, with the search for lower states, in our DFT code, 5 runs (133 atoms): 14 to 23 s each on one H100.", "relaxations of the film with the guest taken out, in r²SCAN at the searches' cutoff, in our DFT code, 2 runs (132 atoms): 248 to 317 s each on 4 vCPUs (AMD EPYC 9755)."]}